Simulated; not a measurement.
{"formula": "NaBrF6", "space_group": "C2/m", "property": "band gap", "method": {"name": "HSE06, without phonons or spin–orbit coupling, but for the values that name the coupling", "program": "dft"}, "notes": ["HSE06's band edges were sought on its k-mesh, at points where the ground state's bands lie at or near their edges, and where its own levels pointed to a narrower gap. So a place that symmetry doesn't fix is usually taken from those bands, and is only rough.", "Coordinates of k are in the reciprocal axes of the conventional cell."], "caution": "The crystal's structure or ground state is in some doubt; see the notes after the results.", "values": {"band_gap_eV": 4.98, "gap_type": "direct", "valence_top_at": "near k = (0.63, 0, 0.24)", "conduction_bottom_at": "near k = (0.63, 0, 0.24)", "least_direct_gap_eV": 4.98, "band_gap_with_spin_orbit_eV": 4.88}, "structure": {"cell": {"a": 5.448, "b": 8.14, "c": 5.073, "beta": 101.65}, "sites": [["Na", "2a", 0, 0, 0], ["Br", "2d", 0, 0.5, 0.5], ["F", "4i", 0.2414, 0, 0.6918], ["F", "8j", 0.1752, 0.3415, 0.7358]], "relaxed_in": "r²SCAN+rVV10", "starting_structure": "a calculated one from the Alexandria database"}, "ground_state": {"method": "r²SCAN+rVV10", "program": "dft", "energy_above_hull_meV_per_atom": 19, "band_gap_eV": 4.04, "magnetic_order": "none"}, "notes_on_the_results": {"notes": ["The gap with spin–orbit coupling is HSE06's, less the 0.10 eV that the coupling takes from the gap in r²SCAN on this structure.", "The remaining notes are on the crystal's structure and ground state.", "The crystal lies 19 meV per atom above another structure of this formula, one from our own calculations in space group R-3."], "on_the_method": {"known_error": "In our tests on ten ionic halides to which it gave 4 to 6 eV, HSE06 was 1.1 to 2.6 eV narrower than the measured band gap."}}, "run_times": {"this_property": ["HSE06 single point with band energies (8 atoms, 45 k-points, bands at 8 k-points): 7 s on 16 vCPUs (AMD EPYC).", "r²SCAN single point, 2 runs (8 atoms): 5 s (84 k-points) and 10 s (336 k-points) on 4 vCPUs (AMD EPYC).", "r²SCAN single point with band energies, 3 runs (8 atoms, 84 k-points): from 6 s (bands at 20 k-points) to 12 s (bands at 160 k-points) on 4 vCPUs (AMD EPYC), summing to 26 s.", "r²SCAN+SOC single point with band energies (8 atoms, 84 k-points, with a search for the band edges over many further k-points): 8 s on 16 vCPUs (AMD EPYC).", "Together these used 6.7 vCPU-minutes.", "Of these, the runs added for a study of the band edges with spin–orbit coupling (methods run: r²SCAN, r²SCAN+SOC) used 4.9 vCPU-minutes.", "A calculation may also rest on runs that weren't added for it."]}}